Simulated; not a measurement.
{"formula": "CoBO3", "space_group": "R-3c", "property": "point defect", "of": {"defect": "C on O's site"}, "method": {"name": "r²SCAN supercell at one k-point, searched from several starting structures in PBEsol, corrected for its size, and set against HSE06's band edges", "program": "VASP 6.6.1, with our DFT code for the band edges and the permittivity, and pydefect 0.10.1 for the correction", "known_error": "Twenty-four acceptors' levels were 0.26 eV from measured ones on average, and mostly too deep; formation energies were 0.5 eV off for Schottky and Frenkel pairs, nearly all in halides, and a like calculation of neutral oxygen vacancies was 0.8 eV off."}, "notes": ["Charges from 0 to −2 were calculated, in a supercell of 110 atoms whose images lie 9.5 Å apart. There, at one mean-value k-point, away from Γ, VASP relaxed eight defect structures with PBEsol, and then, with r²SCAN, the best at each charge that the defect held. A relaxation stops, often at its first step in the second functional, once it is predicted to gain under 4 meV more in the first or 8 meV in the second, and that gain is counted. One that runs out of steps may have up to 50 meV left. The size correction (after Kumagai and Oba) uses a static permittivity of 8.8.", "Only the nearest neighbours are listed, so longer bonds may be left out. The host's Co may turn high-spin beside a defect, which wasn't sought, so lower states may have been missed. HSE06 may make the gap of a non-magnetic compound of Co far too wide, as it does pyrite's by over 1 eV, so levels may lie nearer one edge or both than is given. The edges' error also passes into the formation energies of charged states, and of those with a shallow or localised carrier.", "The remaining notes are on the crystal's structure and ground state.", "The gap in r²SCAN is typically 20 to 30% too narrow, by our tests."], "caution": "Some of these results are doubtful; see the notes after them.", "structure": {"cell": {"a": 4.448, "c": 13.652}, "sites": [["Co", "6b", 0, 0, 0], ["B", "6a", 0, 0, 0.25], ["O", "18e", 0.3086, 0, 0.25]], "relaxed_in": "r²SCAN", "starting_structure": "a calculated one from the Open Quantum Materials Database"}, "values": {"host_band_gap_eV": 3.27, "stable_charges": [0], "further_charges_may_be_stable": true, "transition_levels": [], "formation_energy_with_fermi_level_at_valence_band_top_eV": {"0": 7.33}, "formation_energy_with_fermi_level_in_mid_gap_eV": 7.33, "growth_for_these_energies": {"chemical_potentials_from_elements_at_0_K_eV": {"C": -2.53, "O": -0.78}, "in_equilibrium_with": ["the phases into which the crystal would decompose, in its place", "solid Co₂O₃ (structure by analogy)", "solid CO₂ from the Materials Project", "solid Co₃O₄ from the Materials Project"]}}, "ground_state": {"method": "r²SCAN", "program": "our DFT code", "energy_above_hull_meV_per_atom": 42, "magnetic_order": "none"}, "notes_on_the_results": {"notes": ["Aligned by the mean electrostatic potential, HSE06's valence-band top lies 1.38 eV below r²SCAN's, and its conduction-band bottom 0.75 eV above r²SCAN's, whose gap is 1.14 eV with the supercell's settings. Unless it is said below, a deep level stays put while those edges move, so its depth changes by that edge's shift.", "The defect is neutral at every Fermi level, with no level in the gap.", "At a charge of 0, it has 1 B at 1.56 Å and 2 Co at 1.82 Å, where O had 1 B at 1.37 Å and 2 Co at 1.92 Å.", "By these energies the crystal can't form from O₂ at 1000 K and 1 bar (−1.10 eV for O), so, of the growths that its competing phases allow, the one that needs the least of that gas is taken, whether or not it is the best. These energies put the crystal 42 meV per atom above its competing phases of other formulas, so it is taken as level with them, which narrows the chemical potentials' range or fixes them.", "No run was made at a positive charge, since the search stops where PBEsol shows no level of the defect's own for more holes, so such a state isn't ruled out.", "The supercell's shape and volume were held, and the strain around this C reaches its images, so the formation energies may be too high or too low."]}, "run_times": {"this_property": ["Our DFT code, r²SCAN single point (10 atoms, 100 k-points): 5 s on 4 vCPUs (Intel Xeon).", "Our DFT code, HSE06 single point with band energies (10 atoms, 200 k-points, bands at 2 k-points): 50 s on 16 vCPUs (Intel Xeon).", "Our DFT code, r²SCAN single point with band energies (10 atoms, 245 k-points, bands at 4 k-points): 5 s on 4 vCPUs (Intel Xeon).", "Our DFT code, r²SCAN DFPT Γ-point phonons, permittivity and Born charges with their ground state (10 atoms, 320 k-points, further k-points of its own for the field's response): 26 s on 16 vCPUs (Intel Xeon).", "pydefect, finite-size charge corrections, 5 runs: 2 to 3 s each on 4 vCPUs (AMD EPYC), summing to 13 s.", "Its runs, timed or not, include those on the perfect crystal, and any on an element, but not those behind its hull of competing phases."]}}